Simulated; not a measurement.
{"title": "Dissociative adsorption, on bare Ge(100), with buckled dimers (p(2×2)): H₂S dissociates at a bond to H", "sort": "dissociative adsorption", "process": "Steps of this sort occur in chemical vapour and atomic layer deposition. These molecules and this surface are one of many combinations that were calculated for comparison, and need not be a working process.", "equation": "H₂S → SH* + H*", "notation": "A star marks what is bound to the surface.", "surface": "bare Ge(100), with buckled dimers (p(2×2))", "molecules": ["H₂S, hydrogen sulfide"], "series": [{"series": "on several surfaces: H₂S dissociates at a bond to H", "what_changes": "the surface", "here": "bare Ge(100), with buckled dimers (p(2×2))"}, {"series": "on bare Ge(100), with buckled dimers (p(2×2)): HY dissociates at a bond to H", "what_changes": "the molecule HY", "here": "H₂S"}], "method": {"slab": "The slab was cut from the bulk crystal, with 7 atomic layers and an H-capped back. The lowest 2 layers and their H are held. The cell has r²SCAN+rVV10's own lattice constants. The p(2×2) buckling stands in for the real face's closely related c(4×2). For this record DFT relaxed all but the 32 held atoms of the slab's 72 (Ge₅₆H₁₆), in a periodic cell of 11.31 by 11.31 Å at 90° (1.28 nm²) that is 25 Å high.", "dft": "Plane-wave PAW DFT in our DFT code, with a cutoff of 510 eV (around which the plane waves fade out), a 2×2 mesh of k-points shifted from Γ by 0.5 and 0.5 of a step, Gaussian smearing of 0.01 eV and a dipole correction. Each gas is one molecule in a box, at the same cutoff. Structures were converged on r²SCAN+rVV10's own forces, to 0.03 eV/Å unless a doubt says otherwise, by our optimiser, in which a learned potential only chooses the next point. Each energy is then a single point with a search for lower electronic states, magnetic ones included. The values in HSE06-D3(BJ), rev-vdW-DF2 and RPBE are such single points on r²SCAN+rVV10's structures, and not those methods' own minima or saddles. RPBE has no dispersion term, so can put a state that dispersion binds, as it does a large adsorbed molecule, far too high.", "search": "Paths were searched with the potential PET-MAD (PET-MAD-S 1.6, learned from r²SCAN without spin), with D3(BJ) added. From 4 choices of reacting atoms it relaxed 202 poses with the bonds half made, tried to climb from 25 of them to saddles, and drove the bonds from 20 other starts, and found 42 paths, repeats included. The choices were of these sorts: with the molecule's H brought to a Ge atom bonded to three Ge, and its S to a Ge atom bonded to three Ge, across the bond between those; with the molecule's H brought to a Ge atom bonded to three Ge, and its S to a Ge atom bonded to three Ge. A second learned potential made 139 further searches for saddles and relaxed 200 poses of the adsorbed gas. The path that is given began as the second potential's proposal. 5 of the lowest paths were then tried in DFT. The record gives one that runs downhill from the gas if there is one, and otherwise the lowest, preferring those without side reactions. Each saddle has a negative curvature in DFT, and was followed down on both sides. A lower path, or another reaction altogether, may exist. Any barrier between the gas and the path's start wasn't searched for in DFT.", "zero_point_terms": "They are harmonic, from the vibrations of 10 atoms at and around the reacting bonds, with all the others held. Each is for r²SCAN+rVV10's own states, and needn't suit a method whose value is between others.", "warnings": "The optimiser's points go through the program's interface for dynamics, which can warn of a trajectory's energy whenever the search jumps to an unrelated structure. A real change of electronic state at a given structure shows against its single point, and is then listed as a doubt."}, "known_errors": ["This sort of step missed our check against measurements. Against 2 measured activation energies of water's and methanol's sticking on Si(001), with zero-point terms added, r²SCAN+rVV10 was off by 0.45 eV on average (123% of their mean size), and too low in each. On the same structures the error was 0.27 eV (74%) in HSE06-D3(BJ), 0.33 eV (92%) in rev-vdW-DF2, 0.15 eV (40%) in RPBE. An apparent activation energy of sticking is only a rough measure of the saddle's energy from the gas. No precursor was checked.", "In 97 random steps of this kind, searched with one potential, a second search with twice the tries found a path more than 0.1 eV lower, or one with no barrier, in 16, where barriers averaged 0.9 eV. Three slower ones hadn't ended, and neither search can find a mechanism that wasn't among its routes.", "On our structures, mostly of non-metals, VASP's single points repeated 133 of r²SCAN+rVV10's barriers to 0.008 eV on average (1% of their mean size), and 159 reaction energies to 0.012 eV (1%). A finer k-mesh moved such values by under 0.01 eV on average (under 1%), and by 0.17 eV at most.", "Energies are electronic ones, extrapolated to no smearing, with no zero-point, thermal or entropy terms and no spin–orbit coupling. They hold for this slab and coverage, and the slab's size wasn't varied for this case."], "reacting_bonds": {"site_and_mechanism": "with the molecule's H brought to a Ge atom bonded to three Ge, and its S to a Ge atom bonded to three Ge", "bonds_to_form": ["H74–Ge52", "S73–Ge53"], "bonds_to_break": ["H74–S73"]}, "outcome": "One saddle was found on the path.", "values": [{"quantity": "barrier", "definition": "The energy of the saddle less that of the adsorbed complex. The path itself starts 0.04 eV above the latter, and no barrier between those two was calculated.", "eV": {"r²SCAN+rVV10": 0.2, "HSE06-D3(BJ)": 0.32, "rev-vdW-DF2": 0.23, "RPBE": 0.24}, "agreement": "The slab's 3 methods with dispersion span 0.12 eV, or 60% of r²SCAN+rVV10's value.", "zero_point_term_to_add_eV": {"r²SCAN+rVV10": -0.1}}, {"quantity": "saddle's energy from the gas", "definition": "The energy of the saddle less that of the reactants apart. It's negative where the saddle lies below the gas's level.", "eV": {"r²SCAN+rVV10": -0.59, "HSE06-D3(BJ)": -0.52, "rev-vdW-DF2": -0.43, "RPBE": -0.02}, "agreement": "The slab's 3 methods with dispersion agree on the sign, and span 0.16 eV, or 27% of r²SCAN+rVV10's value.", "zero_point_term_to_add_eV": {"r²SCAN+rVV10": -0.02}}, {"quantity": "reverse barrier", "definition": "The energy of the saddle less that of the path's end.", "eV": {"r²SCAN+rVV10": 0.95, "HSE06-D3(BJ)": 1.0, "rev-vdW-DF2": 0.78, "RPBE": 0.82}, "agreement": "The slab's 3 methods with dispersion span 0.22 eV, or 23% of r²SCAN+rVV10's value.", "zero_point_term_to_add_eV": {"r²SCAN+rVV10": -0.07}}, {"quantity": "adsorption energy", "definition": "The energy of the adsorbed complex less that of the reactants apart. It's negative where the gas binds, before it reacts. Only places near the reacting sites were searched.", "eV": {"r²SCAN+rVV10": -0.79, "HSE06-D3(BJ)": -0.84, "rev-vdW-DF2": -0.66, "RPBE": -0.25}, "agreement": "The slab's 3 methods with dispersion agree on the sign, and span 0.18 eV, or 23% of r²SCAN+rVV10's value. RPBE, without dispersion, has the same sign as r²SCAN+rVV10.", "zero_point_term_to_add_eV": {"r²SCAN+rVV10": 0.07}}, {"quantity": "reaction energy", "definition": "The energy of the path's end less that of the reactants apart. It's negative where the step releases energy. The product is the minimum in which this path ends, and may not be the lowest.", "eV": {"r²SCAN+rVV10": -1.54, "HSE06-D3(BJ)": -1.52, "rev-vdW-DF2": -1.21, "RPBE": -0.84}, "agreement": "The slab's 3 methods with dispersion agree on the sign, and span 0.33 eV, or 21% of r²SCAN+rVV10's value. RPBE, without dispersion, has the same sign as r²SCAN+rVV10.", "zero_point_term_to_add_eV": {"r²SCAN+rVV10": 0.04}}, {"quantity": "reaction energy to the lowest product found", "definition": "The same equation's energy, to the lowest product of a separate search over sites and conformers, which a learned potential proposed and DFT relaxed. No path to that product was calculated. This case's series take this value. Its route or site, before it relaxed: with the molecule's H brought to a Ge atom bonded to three Ge, and its S to a Ge atom bonded to three Ge, across the bond between those. In it Ge50 is bonded to H74, Ge47, Ge42 and Ge53; Ge53 is bonded to S73, Ge45, Ge46 and Ge50; S73 is bonded to H75 and Ge53; H74 is bonded to Ge50.", "eV": {"r²SCAN+rVV10": -1.75, "HSE06-D3(BJ)": -1.74, "rev-vdW-DF2": -1.38, "RPBE": -1.02}, "agreement": "The slab's 3 methods with dispersion agree on the sign, and span 0.37 eV, or 21% of r²SCAN+rVV10's value. RPBE, without dispersion, has the same sign as r²SCAN+rVV10."}], "rate_constants": {"about": "log₁₀ of rates in s⁻¹ over one saddle at one site, by harmonic transition-state theory. Each takes its method's energies, and r²SCAN+rVV10's quantum vibrations of the atoms that the zero-point terms cover, with those under 50 cm⁻¹ raised to that. The spread is that of the methods with dispersion. It isn't the whole error, since tunnelling, other paths, anharmonic motion and the other atoms' entropy are left out. None is given where a barrier is too low for the theory, or from a molecule that the method binds by under 3kT. They haven't been checked against measurements, and aren't rates of growth or etching.", "tables": [{"of": "From the adsorbed complex over the saddle. The molecule can desorb instead, so this doesn't rank gases by how readily they react.", "rates": [{"celsius": 100, "log10_per_second": {"r²SCAN+rVV10": 10.5, "HSE06-D3(BJ)": 8.9, "rev-vdW-DF2": 10.0, "RPBE": 10.0}, "spread_in_decades": 1.6}, {"celsius": 200, "log10_per_second": {"r²SCAN+rVV10": 10.7, "HSE06-D3(BJ)": 9.5, "rev-vdW-DF2": 10.4, "RPBE": 10.4}, "spread_in_decades": 1.2}, {"celsius": 300, "log10_per_second": {"r²SCAN+rVV10": 10.9, "HSE06-D3(BJ)": 9.9, "rev-vdW-DF2": 10.7, "RPBE": 10.6}, "spread_in_decades": 1.0}, {"celsius": 400, "log10_per_second": {"r²SCAN+rVV10": 11.1, "HSE06-D3(BJ)": 10.2, "rev-vdW-DF2": 10.9, "RPBE": 10.8}, "spread_in_decades": 0.9}]}, {"of": "Backwards from the path's end over the saddle.", "rates": [{"celsius": 100, "log10_per_second": {"r²SCAN+rVV10": 0.4, "HSE06-D3(BJ)": -0.3, "rev-vdW-DF2": 2.6, "RPBE": 2.1}, "spread_in_decades": 2.9}, {"celsius": 200, "log10_per_second": {"r²SCAN+rVV10": 2.9, "HSE06-D3(BJ)": 2.4, "rev-vdW-DF2": 4.7, "RPBE": 4.2}, "spread_in_decades": 2.3}, {"celsius": 300, "log10_per_second": {"r²SCAN+rVV10": 4.6, "HSE06-D3(BJ)": 4.1, "rev-vdW-DF2": 6.0, "RPBE": 5.7}, "spread_in_decades": 1.9}, {"celsius": 400, "log10_per_second": {"r²SCAN+rVV10": 5.7, "HSE06-D3(BJ)": 5.3, "rev-vdW-DF2": 7.0, "RPBE": 6.7}, "spread_in_decades": 1.7}]}]}, "states": {"about": "All of these are r²SCAN+rVV10's, unless a key names another method. An atom's number is its place in the cell, and a bonded neighbour is any atom within about 1.3 times the sum of the covalent radii, which at a saddle can be a mere contact. Energies count from the surface before the step, with any arriving gas far away. An imaginary wavenumber is from DFT's curvature along a direction that the optimiser's model gave, so its size is a lower limit. Stiff vibrations are the harmonic ones above 1300 cm⁻¹, of the atoms around the reacting bonds alone. Bader's charges are left out where their basins were doubtful, and on a slab with covalent bonds between like atoms, where their signs can mislead. Löwdin's are on another scale, and are too positive by the electrons that their orbitals miss, as their mean shows. A slab's gap and edges are those of the whole thin slab at its k-points, surface states and underside included, so they aren't the material's own. Those points omit Γ, so they can overstate even the slab's gap, and serve only to compare states. Where a molecule has no bound empty level, its LUMO is a state of its box. The dipole is the whole cell's, and is positive where its positive end is on top.", "in_order": [{"state": "the surface before the step", "is": "a minimum", "bonded_neighbours_Å": {"Ge52": "Ge44 2.53, Ge45 2.53, Ge49 2.53", "Ge53": "Ge46 2.44, Ge45 2.44, Ge50 2.53"}, "loewdin_charges_e": {"Ge52": -0.09, "Ge53": 0.2, "mean of all atoms": 0.03}, "gap_eV": {"r²SCAN+rVV10": 0.42, "HSE06-D3(BJ)": 0.76}, "band_edges_from_the_vacuum_eV": {"r²SCAN+rVV10": {"highest_filled": -5.0, "lowest_empty": -4.58}, "HSE06-D3(BJ)": {"highest_filled": -5.1, "lowest_empty": -4.34}}, "dipole_e_Å": -0.15}, {"state": "the arriving gas", "is": "a molecule of H₂S", "lengths_Å": {"H74–S73": 1.34}, "stiff_vibrations_per_cm": [2703, 2716], "bonded_neighbours_Å": {"S73": "H75 1.34, H74 1.34", "H74": "S73 1.34"}, "loewdin_charges_e": {"S73": -0.18, "H74": 0.17, "mean of all atoms": 0.05}, "homo_lumo_gap_eV": {"r²SCAN+rVV10": 6.17, "HSE06-D3(BJ)": 6.44}}, {"state": "the adsorbed complex", "is": "a minimum off the path, the lowest that was found with the gas whole, which may lie at another site", "energy_eV": -0.79, "lengths_Å": {"H74–S73": 1.36, "S73–Ge49": 2.54, "H74–Ge49": 2.93}, "stiff_vibrations_per_cm": [2516, 2558], "bonded_neighbours_Å": {"Ge49": "Ge42 2.46, Ge41 2.46, Ge52 2.58, S73 2.54", "S73": "H75 1.35, H74 1.36, Ge49 2.54", "H74": "S73 1.36"}, "loewdin_charges_e": {"Ge49": 0.13, "S73": 0.12, "H74": 0.18, "mean of all atoms": 0.03}, "gap_eV": {"r²SCAN+rVV10": 0.52, "HSE06-D3(BJ)": 0.87}, "dipole_e_Å": 0.11, "other_bonds_since_the_reactants": "Ge49–S73 formed"}, {"state": "the path's start", "is": "a minimum", "energy_eV": -0.75, "lengths_Å": {"H74–Ge52": 2.79, "S73–Ge53": 2.54, "H74–S73": 1.37}}, {"state": "the saddle", "is": "a saddle", "energy_eV": -0.59, "lengths_Å": {"H74–Ge52": 1.86, "S73–Ge53": 2.4, "H74–S73": 1.69}, "angles_deg": {"S73–H74–Ge52": 154, "H74–S73–Ge53": 91}, "imaginary_wavenumber_per_cm": 753, "stiff_vibrations_per_cm": [2649], "bonded_neighbours_Å": {"Ge52": "H74 1.86, Ge45 2.48, Ge49 2.50, Ge44 2.50", "Ge53": "S73 2.40, Ge45 2.46, Ge46 2.50, Ge50 2.57", "S73": "H75 1.35, H74 1.69, Ge53 2.40", "H74": "S73 1.69, Ge52 1.86"}, "loewdin_charges_e": {"Ge52": -0.1, "Ge53": 0.14, "S73": -0.03, "H74": 0.07, "mean of all atoms": 0.03}, "gap_eV": {"r²SCAN+rVV10": 0.53, "HSE06-D3(BJ)": 0.88}, "dipole_e_Å": 0.02}, {"state": "the path's end", "is": "a minimum", "energy_eV": -1.54, "lengths_Å": {"H74–Ge52": 1.53, "S73–Ge53": 2.26, "H74–S73": 3.94}, "stiff_vibrations_per_cm": [2069, 2669], "bonded_neighbours_Å": {"Ge52": "H74 1.53, Ge44 2.45, Ge45 2.45, Ge49 2.50", "Ge53": "S73 2.26, Ge45 2.46, Ge46 2.47, Ge50 2.59", "S73": "H75 1.34, Ge53 2.26", "H74": "Ge52 1.53"}, "loewdin_charges_e": {"Ge52": 0.11, "Ge53": 0.19, "S73": -0.24, "H74": 0.0, "mean of all atoms": 0.03}, "gap_eV": {"r²SCAN+rVV10": 0.49, "HSE06-D3(BJ)": 0.84}, "dipole_e_Å": -0.21}]}, "structures": {"about": "Positions in Å of the reacting groups and the atoms that hold them, with the vacuum along +z. The slab is periodic in its plane, so two bonded atoms may be printed a cell apart. The minima and saddles are r²SCAN+rVV10's.", "the path's start": "Ge44 7.12 1.56 14.07; Ge45 9.74 4.24 13.97; Ge46 12.76 7.22 14.06; Ge49 6.36 4.96 14.83; Ge50 8.93 8.03 15.68; Ge52 8.08 3.30 15.62; Ge53 10.68 6.27 14.99; S73 11.17 5.27 17.27; H74 10.10 4.44 17.16; H75 10.48 6.18 17.99", "the saddle": "Ge44 7.12 1.51 14.10; Ge45 9.75 4.29 13.83; Ge46 12.72 7.16 14.15; Ge49 6.33 5.02 14.81; Ge50 8.90 8.02 15.70; Ge52 8.11 3.38 15.44; Ge53 10.62 6.19 15.12; S73 10.68 4.94 17.17; H74 9.34 4.03 16.68; H75 9.91 5.78 17.89", "the path's end": "Ge44 7.03 1.44 13.98; Ge45 9.88 4.32 14.01; Ge46 12.69 7.19 14.06; Ge49 6.22 5.08 14.81; Ge50 8.93 8.03 15.73; Ge52 7.97 3.34 15.20; Ge53 10.75 6.24 15.27; S73 11.39 5.30 17.22; H74 8.18 3.08 16.70; H75 11.57 6.46 17.87"}, "run_times": ["search for the step's paths with the learned potential PET-MAD and D3(BJ) (75 atoms): 2,197 s on 16 vCPUs (AMD EPYC).", "first guesses at the step's saddles with the learned potential PET-MAD and D3(BJ) (75 atoms): 263 s on 16 vCPUs (AMD EPYC).", "searches for saddles and their ends with a learned potential, and not DFT, 3 runs (75 atoms): 11 to 160 s each on one shared H100.", "turning groups about their bonds, with no energies: 3 s on 4 vCPUs (AMD EPYC).", "relaxations with a learned potential, and not DFT, 2 runs (75 atoms): 24 to 25 s each on one shared H100.", "checks of the proposed structures with the learned potential PET-MAD and D3(BJ), 2 runs (75 atoms): 17 to 86 s each on 8 vCPUs (AMD EPYC, Intel Xeon).", "r²SCAN+rVV10 relaxation in our DFT code, with the learned potential PET-MAD choosing the steps, 9 runs (72 to 75 atoms): 42 to 251 s each on 16 vCPUs (AMD EPYC, Intel Xeon).", "r²SCAN+rVV10 single point in our DFT code, with a search for lower electronic states, 12 runs (72 to 75 atoms): 122 to 328 s each on 16 vCPUs (AMD EPYC, Intel Xeon).", "r²SCAN+rVV10 relaxation of a molecule in our DFT code, with the learned potential PET-MAD choosing the steps (3 atoms): 27 s on 8 vCPUs (AMD EPYC).", "r²SCAN+rVV10 single point of a molecule in our DFT code, with a search for lower electronic states (3 atoms): 26 s on 8 vCPUs (AMD EPYC).", "r²SCAN+rVV10 search for saddles and their ends in our DFT code, with the learned potential PET-MAD choosing the steps (75 atoms): 1,212 s on 16 vCPUs (AMD EPYC).", "search for the lowest product with the learned potential PET-MAD and D3(BJ) (75 atoms): 192 s on 16 vCPUs (AMD EPYC).", "rev-vdW-DF2 single point in our DFT code, with a search for lower electronic states, 2 runs (72 to 75 atoms): 105 to 353 s each on 16 vCPUs (AMD EPYC, Intel Xeon).", "RPBE single point in our DFT code, with a search for lower electronic states, 2 runs (72 to 75 atoms): 92 to 222 s each on 16 vCPUs (AMD EPYC, Intel Xeon).", "HSE06-D3(BJ) single point in our DFT code, with a search for lower electronic states (75 atoms): 931 s on 16 vCPUs (Intel Xeon).", "rev-vdW-DF2 single point of a molecule in our DFT code, with a search for lower electronic states (3 atoms): 40 s on 8 vCPUs (Intel Xeon).", "RPBE single point of a molecule in our DFT code, with a search for lower electronic states (3 atoms): 26 s on 8 vCPUs (Intel Xeon).", "HSE06-D3(BJ) single point of a molecule in our DFT code, with a search for lower electronic states (3 atoms): 44 s on 8 vCPUs (Intel Xeon).", "HSE06-D3(BJ) single point in our DFT code, with a search for lower electronic states (72 atoms): 21 s on one H200.", "rev-vdW-DF2 single points on 3 structures in our DFT code, with a search for lower electronic states (75 atoms): 446 s on 16 vCPUs (AMD EPYC).", "RPBE single points on 3 structures in our DFT code, with a search for lower electronic states (75 atoms): 412 s on 16 vCPUs (Intel Xeon).", "HSE06-D3(BJ) single points on 3 structures in our DFT code, with a search for lower electronic states (75 atoms): 1,951 s on 16 vCPUs (AMD EPYC).", "r²SCAN+rVV10 force constants by finite differences in our DFT code, 4 runs (72 to 75 atoms): 372 to 2,148 s each on 16 vCPUs (AMD EPYC, Intel Xeon).", "r²SCAN+rVV10 force constants by finite differences in our DFT code (3 atoms): 85 s on 8 vCPUs (Intel Xeon)."]}